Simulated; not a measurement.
{"formula": "FeWTe2", "space_group": "P3m1", "property": "one free layer's structure and bands, and the energy to peel it off the crystal", "method": {"name": "r²SCAN+rVV10, with HSE06 for the gap that is marked so", "program": "dft", "known_error": "Layers with moments or a Hubbard U are all but untested against measurement, and in our tests of r²SCAN+rVV10 on others its exfoliation energies lay within the wide scatter of measurements for three crystals and 35% under the one measurement for a fourth, the gaps of 11 monolayers were on average a fifth narrower than tunnelling spectra give on a substrate (which itself narrows them), and the ionisation energies of three dichalcogenides were within 0.15 eV of the usual values on a substrate, so that with the narrow gaps their affinities came out 0.4 to 0.6 eV too large, while wide-gap BN's ionisation energy was 1.5 eV too small. Those tests were all without HSE06."}, "notes": ["A layer's two faces differ, and the crystal's layers all point one way, so the free layer's energy includes that of the field across it, which the crystal lacks.", "The gap is called direct or indirect in the zone of the layer's magnetic cell.", "The layer is polar, so its ionisation energies and affinities are for its lower face and then its upper one, by the heights in its structure.", "The layer's other figures leave out spin–orbit coupling.", "The free layer keeps the order of spins that it has within the crystal, and no other was tried.", "The shortest contact between the crystal's layers is Te–Te.", "The layer was relaxed with about 14 Å of vacuum between its images, keeping its symmetry, and wasn't tested for distortions or unstable vibrations. Its cell is converged to about 0.3% by its stress, with any steps made between relaxations in fixed cells.", "The space group and the ground state are the bulk crystal's, as are the sizes of the errors in the later notes, though their warnings about the method hold for the layer too.", "The remaining notes are on the crystal's structure and ground state.", "r²SCAN+rVV10 can give a metal moments that are too large, or that the real one lacks, and can choose the wrong order."], "caution": "Some of these results are doubtful; see the notes after them.", "structure": {"free_layer": {"layer_group_in_its_standard_setting": "cm11", "cell": {"a": 3.942, "b": 6.758, "gamma": 90.0}, "columns": ["element", "x", "y", "height_Å", "moment_within_its_sphere_μB"], "atoms": [["Fe", 0.0, 0.2508, -0.642, -1.03], ["Fe", 0.5, 0.7508, -0.642, 1.03], ["W", 0.0, 0.5836, 0.15, -0.07], ["W", 0.5, 0.0836, 0.15, 0.07], ["Te", 0.0, 0.9154, -1.85, 0.0], ["Te", 0.5, 0.4154, -1.85, 0.0], ["Te", 0.0, 0.2501, 1.85, -0.01], ["Te", 0.5, 0.7501, 1.85, 0.01]], "relaxed_in": "r²SCAN+rVV10"}, "bulk_crystal": {"cell": {"a": 3.907, "c": 6.921}, "sites": [["Fe", "1a", 0, 0, 0], ["W", "1b", "1/3", "2/3", 0.1142], ["Te", "1a", 0, 0, 0.3594], ["Te", "1c", "2/3", "1/3", 0.824]], "relaxed_in": "r²SCAN+rVV10", "starting_structure": "a calculated one from the Alexandria database"}}, "values": {"exfoliation_energy_meV_per_Å2": 26.1, "exfoliation_energy_meV_per_atom": 86, "layer_band_gap_eV": 0.27, "layer_gap_is_direct": true, "layer_valence_top_at": "Γ", "layer_conduction_bottom_at": "Γ", "layer_band_gap_with_spin_orbit_eV": 0.21, "layer_ionisation_energy_eV": [4.52, 4.2], "layer_electron_affinity_eV": [4.25, 3.93], "layer_step_in_vacuum_level_eV": 0.32, "layer_magnetic_order": "antiferromagnetic", "layer_thickness_between_outermost_nuclei_Å": 3.7, "layer_strain_when_freed_percent": {"least": -0.1, "greatest": 0.8}, "layer_spacing_in_the_crystal_Å": 6.92, "shortest_contact_between_layers_Å": 3.93}, "ground_state": {"method": "r²SCAN+rVV10", "program": "dft", "energy_above_hull_meV_per_atom": 170, "magnetic_order": "antiferromagnetic", "kind_of_order_is_decided_in_this_method": false}, "notes_on_the_results": {"notes": ["Where the edges lie is less sure than the gap, since other valleys may come close.", "In HSE06, by the DFT code, at the same positions and without spin–orbit coupling or a dipole correction, the layer's gap is 0.66 eV. The moments change markedly in HSE06: one on Fe is 2.00 μB, against 1.03 μB in r²SCAN+rVV10. The crystal's gap in HSE06 is 0.32 eV. The crystal's moments change markedly in HSE06: one on Fe is 1.93 μB, against 0.45 μB in r²SCAN+rVV10.", "In the DFT code's r²SCAN+rVV10, with no dipole correction, the layer's gap is 0.21 eV with spin–orbit coupling and 0.27 eV without. The gaps alone don't show whether it has inverted the bands. The run with the coupling was started with the spins along the layer's normal.", "A gap from a run that may have left the layer's own state isn't given as a value.", "The cell given is the layer's magnetic one, with 2 times the area of its chemical cell.", "r²SCAN can give a metal moments that the real one lacks, so the layer's may be false, and so may the gap that it has with them.", "The remaining notes are on the crystal's structure and ground state.", "The magnetic order is undecided, since the lowest states are too close to rank with confidence.", "The ground state's bands, in r²SCAN+rVV10, touch or overlap only slightly, and that functional can close a real gap."]}, "run_times": {"this_property": ["r²SCAN+rVV10 single point, 6 runs (8 atoms, spin-polarised): from 17 s (112 k-points, cell with vacuum) to 92 s (1,120 k-points) on 16 vCPUs (AMD EPYC), summing to 5.8 min.", "r²SCAN+rVV10 single point (8 atoms, 40 k-points, spin-polarised, cell with vacuum): 82 s on 4 vCPUs (Intel Xeon).", "r²SCAN+rVV10 relaxation in a fixed cell, 4 runs (8 atoms, 112 k-points, spin-polarised, cell with vacuum): from 22 s (4 steps) to 31 s (6 steps) on 16 vCPUs (AMD EPYC), summing to 99 s.", "r²SCAN+rVV10 single point with band energies, 5 runs (8 atoms, spin-polarised): from 13 s (30 k-points, bands at 11 k-points) to 36 s (40 k-points, bands at 86 k-points, cell with vacuum) on 16 vCPUs (AMD EPYC), summing to 1.8 min.", "HSE06 single point with band energies, 8 runs (8 atoms, spin-polarised): from 32 s (18 k-points, bands at 1 k-point) to 2.1 min (105 k-points, bands at 21 k-points) on 16 vCPUs (AMD EPYC), summing to 11 min.", "PBEsol+U single point, 4 runs (8 atoms, spin-polarised): from 10 s (8 k-points, cell with vacuum) to 16 s (18 k-points) on 4 vCPUs, summing to 52 s.", "PBEsol+U search for the lowest filling of the orbitals, 2 runs (8 atoms, spin-polarised, light settings): 2.1 min (18 k-points) and 2.4 min (8 k-points, cell with vacuum) on 4 vCPUs (Intel Xeon).", "HSE06 single point, 2 runs (8 atoms, spin-polarised): 28 s (18 k-points) and 38 s (105 k-points) on 16 vCPUs (AMD EPYC).", "r²SCAN+rVV10+SOC single point with band energies, 2 runs (8 atoms, 30 k-points): 22 s (bands at 11 k-points) and 34 s (with a search for the band edges over many further k-points) on 16 vCPUs (AMD EPYC).", "Together these used 6.3 vCPU-hours."]}}